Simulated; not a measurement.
{"material": "amorphous C₉₃H₇ at 2.508 g/cm³", "family": "covalent amorphous films", "design": {"base": "C", "second": "H", "second_percent": 7, "third": null, "third_percent": 0, "fourth": null, "fourth_percent": 0, "packing": 75}, "nominal_atomic_percent": {"C": 93.0, "H": 7.0}, "method": "Learned potentials (NEPs) cooled 6 melts of about 106 atoms (starting temperature 4000 K) at 140 to 560 K/ps, at the design's density. Of several coolings of each, the amorphous one of lowest energy was annealed by the learned potential PET-MAD. The amorphous ones were 4 from NEP89. r²SCAN+rVV10 then relaxed each glass's atoms at 0 K. Springs hindered gas molecules from forming while it was hot, and where there is Si they also hinder any O from bonding to C or H. The density is an input. So fast a quench leaves far more dangling bonds than a real film has, and the composition may really crystallise or unmix. VASP then calculated the cells in r²SCAN+rVV10 at one k-point, without spin. A cell counts as relaxed if no force is over 0.15 eV/Å. A learned potential proposes how the ions follow a strain or a field, and directions in which it slides are pinned. That can leave one cell's modulus a fifth too high. The moduli are Voigt's averages, an upper bound. Neighbours are counted within 0.4 Å of the sum of their covalent radii but not across four-membered rings, and their means are over the atoms other than hydrogen. The mean bond length averages each kind of bond's median, and leaves out bonds to hydrogen. The formation energy is from the elements' crystals and molecules, whose runs had their own cutoff and k-meshes, with no correction. The electrons' responses are plain r²SCAN's. The spectrum is of independent electrons on a finer mesh, with the empty bands raised by HSE06's shift. The index is at 633 nm, from ε∞ in a finite field, with that spectrum's dispersion. A defect's absorption can pull a cell's index below √ε∞.", "check_against_measurements": {"summary": "Against measurements on deposited films, at their measured densities, this method's mean error, and its root-mean-square error in a change, were: Young's modulus 15% high and 31% (9 cases, and 4 with no value); index 31% high and 76% (10 cases, and 7 with no value); dielectric constant κ 4% low and 23% (13 cases, and 1 with no value). Over amorphous materials of all sorts, they were 1% high and 2% for 50 bond lengths, and 1% high and 13% for 53 coordination numbers. The index did no better than predicting no change. No formation energy or thermal conductivity was compared.", "properties": {"Young's modulus": {"bar": "missed, with an error in a change of 31%, against a bar of 22% and 143% for predicting no change", "least_change_taken_as_resolved": "37%"}, "dielectric constant κ": {"bar": "missed, with an error in a change of 23%, against a bar of 15% and 40% for predicting no change", "least_change_taken_as_resolved": "27%"}, "mean bond length": {"bar": "missed, with an error in a change of 2.7% among films, against a bar of 2% and 22% for predicting no change", "least_change_taken_as_resolved": "4%"}, "mean coordination number": {"bar": "missed, with an error in a change of 13% (15% among films), against a bar of 10% and 69% for predicting no change", "least_change_taken_as_resolved": "17%"}}, "failed": {"refractive index": "an error in a change of 76%, against a bar of 3.5% and 18% for predicting no change"}}, "density_g_per_cm3": {"mean": 2.508, "standard_error": 0.0, "cells": 4}, "youngs_modulus_gpa": {"mean": 373.637, "standard_error": 23.345, "cells": 4}, "mean_coordination": {"mean": 3.277, "standard_error": 0.05, "cells": 4}, "mean_bond_length_angstrom": {"mean": 1.476, "standard_error": 0.015, "cells": 4}, "formation_energy_ev_per_atom": {"mean": 0.552, "standard_error": 0.023, "cells": 4}, "pressure_gpa": {"mean": 1.665, "standard_error": 2.681, "cells": 4}, "reuss_lower_bound_on_youngs_modulus_gpa": 330.021, "neighbours": {"C": {"C": {"number": 3.201, "median_distance_angstrom": 1.476}, "H": {"number": 0.076, "median_distance_angstrom": 1.087}}, "H": {"C": {"number": 1.0, "median_distance_angstrom": 1.087}}}, "notes_on_the_results": {"remarks": ["2 of the 6 melts ended with crystallites or stacked layers, and are left out.", "Cell 3 gave no response to a field. Its gap in r²SCAN is under 0.25 eV, which is too narrow for a finite field.", "Cell 4 gave no response to a field. Its ε∞ was very uneven or far too large, as a level in the gap can make it, and is left out.", "HSE06's highest filled and lowest empty levels at Γ, which may be a defect's, lie 0.40, 0.68 eV apart in the cells. It puts the six levels on each side of the gap 0.52 eV further apart, on average, than r²SCAN does."]}, "run_times": ["melt and quenches on learned NEPs in LAMMPS, and an anneal on PET-MAD-S 1.6, 6 runs (102 to 108 atoms): 4,312 to 5,409 s each on 4 vCPUs (AMD EPYC).", "r²SCAN+rVV10 relaxation in VASP, 4 runs (102 to 108 atoms): 305 to 1,126 s each on 16 vCPUs (AMD EPYC).", "r²SCAN response to a field in VASP, with no result: 49 s on 16 vCPUs (AMD EPYC).", "r²SCAN+rVV10 elastic constants in VASP, 4 runs (102 to 108 atoms): 548 to 968 s each on 16 vCPUs (AMD EPYC).", "HSE06 levels in VASP, 2 runs (106 to 107 atoms): 52 to 90 s each on 16 vCPUs (AMD EPYC, Intel Xeon).", "r²SCAN optical spectrum in VASP, 2 runs (106 to 107 atoms): 204 to 357 s each on 16 vCPUs (AMD EPYC, Intel Xeon).", "r²SCAN response to a field in VASP (107 atoms): 672 s on 16 vCPUs (Intel Xeon).", "r²SCAN+rVV10 force constants in VASP (107 atoms): 1,129 s on 16 vCPUs (AMD EPYC)."]}